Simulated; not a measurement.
{"formula": "CaSiF6", "space_group": "Fm-3m", "property": "Seebeck coefficient against doping and temperature", "of": {"carriers": "electrons"}, "method": {"name": "Boltzmann equation at a constant relaxation time, on r²SCAN's bands with spin–orbit coupling", "program": "The DFT code and BoltzTraP2 26.3.1", "known_error": "In our only tests with gaps over 1 eV in r²SCAN, on three oxides and TiCoSb, whose gaps reach 2.2 eV, it fell short of all 14 measured coefficients, typically by a third."}, "notes": ["BoltzTraP2 interpolated the bands from 32 k-points that symmetry leaves distinct, and misses further points near the edges by about 1 meV.", "Each mass is that of one parabolic band with as many electrons and the same conductivity or Seebeck coefficient.", "While one sign of carrier conducts, the coefficient depends on how the relaxation time changes with energy, and not on its length. The second set of values has scattering in proportion to the density of states, which in doped crystals missed measurements by more, nearly always falling short, and sometimes had the wrong sign.", "The highest power factor is sought among the dopings of 10¹⁷ to 10²¹ per cm³ that give the coefficient the carriers' own sign, and leave the Fermi level within 0.5 eV of the gap.", "Doping only moves the Fermi level in the static crystal's bands, which is crude at 10²¹ per cm³. Phonon drag and polarons are left out, and whether the crystal can be so doped or so heated isn't calculated.", "The remaining notes are on the crystal's structure and ground state.", "The gap of a halide in r²SCAN is typically 25 to 35% too narrow, by our tests."], "caution": "Some of these results are doubtful; see the notes after them.", "values": {"net_doping_per_cm3": [1e+18, 1e+19, 1e+20, 1e+21], "seebeck_coefficient_microvolt_per_K": {"300 K": [-435, -242, -85, null], "600 K": [-525, -329, -148, null], "900 K": [-578, -380, -192, null]}, "seebeck_coefficient_with_scattering_by_density_of_states_microvolt_per_K": {"300 K": [-385, -197, -60, null], "600 K": [-478, -283, -111, null], "900 K": [-530, -334, -150, null]}, "conductivity_over_relaxation_time_1e18_per_ohm_m_s": {"300 K": [0.044, 0.44, 4.3, null], "600 K": [0.043, 0.43, 4.3, null], "900 K": [0.043, 0.43, 4.2, null]}, "fermi_level_above_the_conduction_band_bottom_eV": {"300 K": [-0.06, 0.0, 0.12, null], "600 K": [-0.19, -0.06, 0.1, null], "900 K": [-0.33, -0.14, 0.07, null]}, "conductivity_mass_in_electron_masses": {"300 K": [0.64, 0.64, 0.65, null], "600 K": [0.65, 0.65, 0.66, null], "900 K": [0.66, 0.66, 0.67, null]}, "seebeck_mass_in_electron_masses": {"300 K": [0.63, 0.64, 0.64, null], "600 K": [0.64, 0.64, 0.64, null], "900 K": [0.64, 0.64, 0.64, null]}, "highest_power_factor_over_relaxation_time_1e10_W_per_m_K2_s": {"300 K": 3.4, "600 K": 9.4, "900 K": 17}, "doping_at_that_power_factor_per_cm3": {"300 K": 5e+19, "600 K": 1e+20, "900 K": 2e+20}, "seebeck_coefficient_at_that_power_factor_microvolt_per_K": {"300 K": -129, "600 K": -132, "900 K": -135}, "gap_of_these_bands_eV": 8.32}, "structure": {"cell": {"a": 7.866}, "sites": [["Ca", "4a", 0, 0, 0], ["Si", "4b", 0.5, 0.5, 0.5], ["F", "24e", 0.2851, 0, 0]], "relaxed_in": "r²SCAN", "starting_structure": "a calculated one, made by putting other elements into a structure from the Materials Project or the Crystallography Open Database and relaxing it with the learned potential PET-OMat"}, "ground_state": {"method": "r²SCAN", "program": "dft", "energy_above_hull_meV_per_atom": 0, "magnetic_order": "none"}, "notes_on_the_results": {"notes": ["The bands have a gap of 8.32 eV, against a gap of 8.33 eV without spin–orbit coupling.", "Within 0.3 eV of their bottom, the conduction bands have minima at Γ (one valley).", "A null Seebeck coefficient at one doping is where the Fermi level would lie over 0.5 eV beyond the gap, which wasn't calculated."]}, "run_times": {"this_property": ["r²SCAN+SOC single point with band energies, 2 runs (8 atoms, 4×4×4 k-mesh): 6 s (bands at 2 k-points) and 10 s (bands at 20 k-points) on 4 vCPUs (AMD EPYC).", "r²SCAN+SOC single point with band energies (8 atoms, 4×4×4 k-mesh, bands at 38 k-points): 6 s on 16 vCPUs (AMD EPYC).", "BoltzTraP2, band interpolation and Boltzmann transport (8 atoms, 10 bands, 32 irreducible k-points): 7 s on 4 vCPUs (AMD EPYC).", "BoltzTraP2, band interpolation and search for valleys (8 atoms, 10 bands, 32 irreducible k-points): 3 s on 4 vCPUs (AMD EPYC).", "Together these used 3.3 vCPU-minutes."]}}